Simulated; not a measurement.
{"formula": "VW2Se4S2", "space_group": "P3m1", "property": "electric field gradients and quadrupole couplings", "method": {"name": "r²SCAN+rVV10", "program": "dft", "known_error": "In our tests on 74 crystals, none a known magnet or with a U, 83 quadrupole couplings lay typically 10% from the measured ones, but small ones can be far off, and in four salts with nearly degenerate d orbitals Fe's Mössbauer splittings were mostly 1.6 to 3 times too large."}, "notes": ["The gradients are for atoms at rest. Vzz is the tensor's principal value of largest size. A coupling is the size of eQVzz/h, for the isotope's tabulated quadrupole moment Q (Stone, IAEA, INDC(NDS)-0833, 2021). A site's number counts its element's sites in the structure's order.", "Spin–orbit coupling is left out, which can move the gradients at and beside W. In our tests it moved some heavy elements' by next to nothing, and Bi's in Bi₂Se₃ by over half.", "We haven't compared a gradient at W1 and W2 with measurement, so the known error doesn't cover it.", "The gradients are those of the magnetic state, whose order, uneven filling of the orbitals or slight distortion can give a site a gradient or an asymmetry that the structure's symmetry forbids. Where it makes a site's atoms differ, the largest is given. An NQR line leaves out the hyperfine field of that order, which would split it.", "The remaining notes are on the crystal's structure and ground state.", "r²SCAN+rVV10 can give a metal moments that are too large, or that the real one lacks, and can choose the wrong order."], "caution": "The crystal's structure or ground state is in some doubt; see the notes after the results.", "values": {"sites": {"V": {"Vzz_1e21_V_per_m2": -6.81, "asymmetry": 0.0, "Vzz_axis": "along c", "isotope": "51V", "quadrupole_coupling_size_MHz": 8.56, "highest_NQR_line_MHz": 1.83}, "W1": {"Vzz_1e21_V_per_m2": -16.0, "asymmetry": 0.0}, "W2": {"Vzz_1e21_V_per_m2": -16.0, "asymmetry": 0.0}, "Se1": {"Vzz_1e21_V_per_m2": -7.57, "asymmetry": 0.0}, "Se2": {"Vzz_1e21_V_per_m2": -7.89, "asymmetry": 0.0}, "Se3": {"Vzz_1e21_V_per_m2": -8.3, "asymmetry": 0.0}, "Se4": {"Vzz_1e21_V_per_m2": -7.56, "asymmetry": 0.0}, "S1": {"Vzz_1e21_V_per_m2": -5.47, "asymmetry": 0.0, "isotope": "33S", "quadrupole_coupling_size_MHz": 9.18, "highest_NQR_line_MHz": 4.59}, "S2": {"Vzz_1e21_V_per_m2": -5.25, "asymmetry": 0.0, "isotope": "33S", "quadrupole_coupling_size_MHz": 8.81, "highest_NQR_line_MHz": 4.4}}}, "structure": {"cell": {"a": 3.267, "c": 19.731}, "sites": [["V", "1a", 0, 0, 0], ["W", "1a", 0, 0, 0.3481], ["W", "1b", "1/3", "2/3", 0.6815], ["Se", "1a", 0, 0, 0.5965], ["Se", "1a", 0, 0, 0.7665], ["Se", "1b", "1/3", "2/3", 0.2631], ["Se", "1b", "1/3", "2/3", 0.433], ["S", "1b", "1/3", "2/3", 0.0739], ["S", "1b", "1/3", "2/3", 0.926]], "relaxed_in": "r²SCAN+rVV10", "starting_structure": "a calculated one from the Alexandria database"}, "ground_state": {"method": "r²SCAN+rVV10", "program": "dft", "energy_above_hull_meV_per_atom": 52, "magnetic_order": "ferromagnetic", "kind_of_order_is_decided_in_this_method": false}, "notes_on_the_results": {"notes": ["By Löwdin's projections, V's d orbitals hold 3.73 electrons, and dxy + dx²−y² − (dxz + dyz)/2 − dz² is −0.19, with z along the axis of Vzz. These counts move charge from anions to cations, so they compare only between sites with like neighbours, and to about 0.03 electron. A positive imbalance makes Vzz more positive, but uneven p orbitals, which aren't counted, often outweigh it.", "At W1, W2, Se1, Se2, Se3, Se4, S1 and S2, a coarser mesh of k-points may change the gradient by up to a quarter, or by 0.04 × 10²¹ V/m² where it is small.", "The remaining notes are on the crystal's structure and ground state.", "The magnetic order is undecided, since the lowest states are too close to rank with confidence.", "The ground state's bands, in r²SCAN+rVV10, touch or overlap only slightly, and that functional can close a real gap.", "Spin–orbit coupling takes the ground state's density of states at the Fermi level from 0.11 to 0.14 per eV per atom."]}, "run_times": {"this_property": ["r²SCAN+rVV10 single point with electric field gradients, 2 runs (9 atoms, spin-polarised): 67 s (1,444 k-points) and 2.3 min (3,125 k-points) on 16 vCPUs (AMD EPYC).", "r²SCAN+rVV10 single point (9 atoms, 450 k-points, spin-polarised): 46 s on 16 vCPUs (AMD EPYC).", "Together these used 66 vCPU-minutes."]}}